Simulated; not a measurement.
{"formula": "Na3OsN3", "space_group": "Cmcm", "property": "band gap", "method": {"name": "HSE06, without phonons or spin–orbit coupling, but for the values that name the coupling", "program": "dft", "known_error": "In our tests on 13 compounds of Ru, Rh or Os without moments, to which it gave under 2.3 eV, HSE06's gap was always wider than the measured one, by 0.35 eV on average."}, "notes": ["If this gap lies between the filled and the empty d levels of Os, excitations within that shell can absorb light far below it.", "HSE06's band edges were sought on its k-mesh, at points where the ground state's bands lie at or near their edges, and where its own levels pointed to a narrower gap. So a place that symmetry doesn't fix is usually taken from those bands, and is only rough.", "The change that spin–orbit coupling makes to the gap is from HSE06 made self-consistent with it.", "Coordinates of k are in the reciprocal axes of the conventional cell.", "The remaining notes are on the crystal's structure and ground state.", "One of its competing phases is an azide, and r²SCAN makes azides too stable beside N₂. So an azide can seem stable though the real one would release energy by giving off N₂."], "structure": {"cell": {"a": 8.359, "b": 10.524, "c": 5.069}, "sites": [["Na", "4c", 0, 0.1029, 0.25], ["Na", "8g", 0.2083, 0.3904, 0.25], ["Os", "4c", 0, 0.7015, 0.25], ["N", "4c", 0, 0.8688, 0.25], ["N", "8g", 0.184, 0.6214, 0.25]], "relaxed_in": "r²SCAN", "starting_structure": "a guess, made by putting other elements into another crystal's structure, and relaxing or resizing it with learned potentials"}, "values": {"band_gap_eV": 3.28, "gap_type": "indirect", "valence_top_at": "near k = (0, 0.62, 0)", "conduction_bottom_at": "near k = (0.67, 0, 0)", "least_direct_gap_eV": 3.31, "least_direct_gap_at": "zone-boundary point k = (0, 1, 0)", "band_gap_with_spin_orbit_eV": 3.27, "least_direct_gap_with_spin_orbit_eV": 3.31}, "ground_state": {"method": "r²SCAN", "program": "dft", "energy_above_hull_meV_per_atom": 0, "band_gap_eV": 2.26, "band_gap_with_spin_orbit_eV": 2.26, "magnetic_order": "none"}, "run_times": {"this_property": ["HSE06 single point with band energies, 2 runs (14 atoms): 13 s (16 k-points, bands at 3 k-points) and 27 s (54 k-points, bands at 6 k-points) on 16 vCPUs (Intel Xeon).", "HSE06+SOC single point with band energies (14 atoms, 16 k-points, bands at 3 k-points): 1.8 min on 16 vCPUs (Intel Xeon).", "Together these used 40 vCPU-minutes."]}}